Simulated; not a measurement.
{"formula": "PbSn3Te4", "space_group": "Pm-3m", "property": "lattice thermal conductivity", "of": {"temperature_K": 600}, "method": {"name": "the phonons' Boltzmann equation by relaxation times, with three-phonon and isotope scattering but none by electrons, and wave-like tunnelling between branches, on forces from r²SCAN+rVV10", "program": "The DFT code and phono3py 4.13, with our own scripts for the force constants", "known_error": "In our tests near 300 K, some in PBEsol, crystals that were too anharmonic for this method or had imaginary modes came out at 0.3 to 4 times the measured value."}, "notes": ["The conductivity is the ordered model's. Scattering by disorder is left out, so the disordered alloy's may be several times lower, above all where it mixes unlike masses.", "As calculated, the crystal has no gap, or one of under 0.1 eV. Heat that electrons carry, which is most of a good metal's, is left out, and so is their scattering of phonons.", "The vibrations are calculated without spin–orbit coupling, which can shift them with such heavy atoms.", "The remaining notes are on the crystal's structure and ground state.", "Without spin–orbit coupling, the gap in r²SCAN+rVV10 of a compound of Pb, Bi or Po can be far wider than the real one, as it is in PbTe and Bi₂Te₃."], "caution": "Some of these results are doubtful; see the notes after them.", "values": {"conductivity_W_per_m_K": null}, "structure": {"cell": {"a": 6.375}, "sites": [["Pb", "1a", 0, 0, 0], ["Sn", "3c", 0, 0.5, 0.5], ["Te", "1b", 0.5, 0.5, 0.5], ["Te", "3d", 0.5, 0, 0]], "relaxed_in": "r²SCAN+rVV10", "starting_structure": "an ordered model of a disordered alloy, made by putting other elements into a structure from the Materials Project or the Crystallography Open Database and relaxing it with the learned potential PET-OMat"}, "ground_state": {"method": "r²SCAN+rVV10", "program": "dft", "energy_above_hull_meV_per_atom": 5, "magnetic_order": "none"}, "notes_on_the_results": {"notes": ["The conductivity isn't settled, since the fitted force constants give imaginary phonons, among them one of 36i cm⁻¹ at Γ, with 52% of its kinetic energy on Sn and 47% on Te, so the crystal may be unstable at 0 K in this method, though the error from the fit or the k-points can be as large in a soft mode.", "With the imaginary modes simply left out, phono3py gives 0.67 W/(m K) at 600 K, as a mean over directions. That is by relaxation times and tunnelling, and without four-phonon scattering. It may be far off, and counts as no value. In our test in DFT, five real crystals with modes of up to 110i cm⁻¹ came out at 0.3 to 1.9 times their measured conductivities.", "Its harmonic spectrum, by frozen waves, isn't settled, since in the runs for the forces the crystal didn't keep the energy or the gap with which it relaxed. So its stability isn't known, and the same may have spoilt the numbers here."]}, "run_times": {"this_property": ["Drawing of randomly displaced supercells: 1 s on 4 vCPUs (AMD EPYC).", "r²SCAN+rVV10 single point, 64 runs: from 13 s (40 atoms, 2×2×2 k-mesh) to 61 s (40 atoms, 12 k-points) on 16 vCPUs, summing to 21 min.", "r²SCAN+rVV10 single point, 2 runs (24 atoms, 2×2×2 k-mesh): 20 s each on 4 vCPUs (AMD EPYC).", "phono3py, harmonic phonons, after a fit of force constants to given forces (8 atoms, 1,331 q-points): 4 s on 16 vCPUs (Intel Xeon).", "phono3py, phonon Boltzmann transport by relaxation times with three-phonon scattering, after a fit of force constants to given forces (8 atoms, 1,331 q-points): 25 s on 16 vCPUs (Intel Xeon).", "Together these used 5.8 vCPU-hours."]}}